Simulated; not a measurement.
{"formula": "LaCuOTe", "space_group": "P4/nmm", "property": "the gap and the moments in HISS, a hybrid with two range separations", "method": {"name": "a middle-range hybrid, starting from the crystal as relaxed in r²SCAN", "program": "dft", "run_in": "HISS", "in_general": "HISS has exact exchange only at middle range (Lucero et al., 2012). Spin–orbit coupling and zero-point motion are left out. Allowing for those, in our tests it usually beat HSE06 in main-group semiconductors above 1.5 eV (tetrahedral ones mostly within 0.3), copper and silver halides, and wide-gap ionic crystals, though there it stays too narrow. Narrower gaps were too wide, and transition-metal oxides' by up to 3 eV. The DFT code gives the levels and the moments, and our own scripts find the band edges among them.", "caveats": ["Spin–orbit coupling, which is left out, may narrow this gap. In our tests on 257 tellurides, pooled over methods from PBE and r²SCAN to hybrids and G₀W₀, it took 0.2 eV off the gap in the median, and up to 0.6.", "The authors of HISS fitted its three parameters partly to the band gaps of a small set of solids, and this crystal may have been among them."]}, "notes": ["The DFT code calculated the crystal as relaxed in r²SCAN, with no atom moved, in HISS, which has exact exchange only at middle range, on PBE: at most 36%, where two electrons are 0.8 Å apart, and none where they meet or are far apart."], "structure": {"origin_choice": 2, "cell": {"a": 4.178, "c": 9.376}, "sites": [["La", "2c", 0.25, 0.25, 0.3737], ["Cu", "2a", 0.75, 0.25, 0], ["O", "2b", 0.75, 0.25, 0.5], ["Te", "2c", 0.25, 0.25, 0.8266]], "relaxed_in": "r²SCAN", "starting_structure": "a calculated one from the Materials Project"}, "values": {"band_gap_by_HISS_in_eV": 2.57, "excess_of_the_least_direct_gap_over_the_band_gap_by_HISS_in_eV": 0}, "notes_on_the_results": {"notes": ["Band gap (HISS): 2.57 eV, direct, at Γ. Spin–orbit coupling, which is left out, may narrow this gap. In our tests on 257 tellurides, pooled over methods from PBE and r²SCAN to hybrids and G₀W₀, it took 0.2 eV off the gap in the median, and up to 0.6. r²SCAN's own gap is 1.48 eV, and direct."]}, "run_times": {"this_calculation": ["HISS single point with band energies (8 atoms, 147 k-points, bands at 3 k-points): 2.2 min on 16 vCPUs (Intel Xeon)."]}}